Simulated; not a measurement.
{"formula": "La4Cu6MnS10", "space_group": "P-1", "property": "relaxed structure and ground state", "method": {"name": "PBE", "program": "VASP 6.6.1", "in_general": "The crystal is relaxed with density functional theory in VASP, a plane-wave PAW code, using PBE, a GGA functional, with spin. DFT starts from a learned potential's guess (PET-MAD or PET-OMat) where that lies near the starting structure, and from the starting structure too where the guess goes far. A few collinear magnetic orders are tried wherever a moment survives, and the relaxation keeps the starting symmetry unless such an order lowers it. All this is at 0 K, for perfectly ordered crystals, without zero-point energy, spin–orbit coupling, a Hubbard U or long-range dispersion forces. VASP gives the energies, forces and stresses, and our own optimiser moves the atoms and the cell, with the stress corrected for the finite cutoff."}, "caution": "Some of these results are doubtful; see the notes after them.", "structure": {"cell": {"a": 6.632, "b": 7.313, "c": 8.843, "alpha": 83.38, "beta": 74.32, "gamma": 89.65}, "sites": [["La", "2i", 0.2222, 0.4254, 0.6718], ["La", "2i", 0.4401, 0.0896, 0.2526], ["Cu", "2i", 0.058, 0.8367, 0.5478], ["Cu", "2i", 0.1666, 0.4052, 0.0725], ["Cu", "2i", 0.276, 0.7103, 0.15], ["Mn", "1a", 0, 0, 0], ["S", "2i", 0.0289, 0.9154, 0.2814], ["S", "2i", 0.1794, 0.4072, 0.3322], ["S", "2i", 0.1809, 0.6944, 0.9155], ["S", "2i", 0.3714, 0.2047, 0.9253], ["S", "2i", 0.4115, 0.7702, 0.5]], "relaxed_in": "PBE", "starting_structure": "a measured one from the Crystallography Open Database", "before_relaxation": {"space_group": "P-1", "cell": {"a": 6.608, "b": 7.325, "c": 8.784, "alpha": 83.46, "beta": 74.4, "gamma": 90}, "sites": [["La", "2i", 0.2226, 0.4264, 0.6741], ["La", "2i", 0.4391, 0.0902, 0.2543], ["Cu", "2i", 0.0617, 0.8378, 0.5549], ["Cu", "2i", 0.1653, 0.4006, 0.0739], ["Cu", "2i", 0.2822, 0.6996, 0.1607], ["Mn", "1a", 0, 0, 0], ["S", "2i", 0.028, 0.9134, 0.2838], ["S", "2i", 0.182, 0.4085, 0.3344], ["S", "2i", 0.1878, 0.6903, 0.9166], ["S", "2i", 0.3669, 0.199, 0.9267], ["S", "2i", 0.4161, 0.7692, 0.4976]]}}, "values": {"volume_Å3_per_atom": 19.53, "density_g_per_cm3": 5.31, "formation_energy_eV_per_atom": -1.197, "band_gap_eV": 1.05, "least_direct_gap_eV": 1.32, "magnetic_order": "ferromagnetic", "net_spin_moment_μB_per_formula_unit": 5.0, "largest_atomic_spin_moment_μB": 4.17}, "measured": ["Measured at an unlisted temperature: a = 6.608 Å, b = 7.325 Å, c = 8.784 Å, α = 83.46°, β = 74.40° and γ = 90.00° (Ijjaali et al., Journal of Solid State Chemistry 172, 127, 2003; COD 1531571). The relaxed volume is 0.8% larger. In the measured cell, the relaxed fractional coordinates put every atom within 0.14 Å of its measured place."], "notes_on_the_results": {"notes": ["Relaxed La₄Cu₆MnS₁₀: space group P-1, 21 atoms in the primitive cell, 19.53 Å³ per atom, 5.31 g/cm³", "Neighbours: La1 has 7 S at 2.89 to 3.11 Å and 4 Cu at 3.28 to 3.45 Å [1 more S at 3.91 Å]. La2 has 7 S at 2.89 to 3.07 Å and 4 Cu at 3.29 to 3.47 Å. Cu1 has 4 S at 2.33 to 2.46 Å, 1 Cu at 2.62 Å and 3 La (1 at 3.36, 1 at 3.37 and 1 at 3.47 Å) [CuS₄ tetrahedron, angles 101 to 116°]. Cu2 has 4 S at 2.27 to 2.39 Å, 1 Cu at 2.57 Å, 3 La (1 at 3.28, 1 at 3.44 and 1 at 3.45 Å) and 1 Mn at 3.36 Å [CuS₄ tetrahedron, angles 99 to 118°; 1 more Cu at 3.09 Å]. Cu3 has 4 S at 2.32 to 2.56 Å, 1 Cu at 2.57 Å, 1 Mn at 3.20 Å and 2 La at 3.29 and 3.35 Å [CuS₄ tetrahedron, uneven bonds, angles 103 to 119°]. Mn has 6 S (2 at 2.55, 2 at 2.62 and 2 at 2.77 Å) [MnS₆ octahedron, angles 85 to 95°]. S1 has 3 Cu (1 at 2.37, 1 at 2.42 and 1 at 2.46 Å), 1 Mn at 2.55 Å and 2 La at 2.93 and 2.95 Å. S2 has 3 Cu (1 at 2.32, 1 at 2.34 and 1 at 2.56 Å) and 3 La (1 at 2.92, 1 at 2.93 and 1 at 3.11 Å). S3 has 3 Cu (1 at 2.34, 1 at 2.38 and 1 at 2.39 Å), 1 Mn at 2.62 Å and 2 La at 2.92 and 3.04 Å. S4 has 2 Cu at 2.27 and 2.32 Å (113° apart), 1 Mn at 2.77 Å and 3 La (1 at 2.89, 1 at 2.99 and 1 at 3.07 Å). S5 has 1 Cu at 2.33 Å and 4 La at 2.89 to 2.98 Å. The shortest La–Mn distance is 3.88 Å.", "Formation energy: −1.197 eV per atom, from double hcp La (space group P6_3/mmc), fcc Cu (space group Fm-3m), α-Mn (space group I-43m, taken as ferrimagnetic, unlike the real metal) and orthorhombic S₈ (space group Fddd).", "Magnetism: undecided, since the lowest states are too close to rank with confidence. One has opposed spins and no net moment, and the results here are for another, which is ferromagnetic, with a net moment of 5.00 μB per formula unit (μ₀M = 0.142 T). The moments within atomic spheres, whose radii are about 0.4 of each atom's shortest bond and so grow with it, are Mn 4.17, S3 0.03 μB.", "No state is clearly lower than this one, of those found from eight collinear starts. On the structure relaxed from parallel spins, rougher runs with fewer k-points give the states these energies in meV per Mn, by the share of Mn–Mn pairs that are opposed: all at 6.63 Å, all at 7.31 Å and all at 8.84 Å, −15.5; all at 6.63 Å, none at 7.31 Å and all at 8.84 Å, −14.0; none at 6.63 Å, all at 7.31 Å and all at 8.84 Å, −13.8; none at 6.63 Å, none at 7.31 Å and all at 8.84 Å, −11.0; parallel, 0. With the full k-points, and relaxed only where that promised a gain, the best other state lies 8.6 meV per Mn lower. That is within these runs' error, and here parallel spins are shown. The gap depends on the order: in PBE and on the same k-points, the other state, with opposed spins and no net moment, has a gap that is 0.26 eV wider. The list leaves out further states, from −6.2 up.", "The rougher runs and the final ones disagree by far more than their k-points explain, so they probably reached different fillings of the orbitals. So the differences from parallel spins in the list aren't couplings of the spins and aren't counted as such, and the order is in doubt.", "Band gap (PBE): 1.05 eV, from the top of the valence bands at the zone-boundary point k = (0, 0, 0.5) in the majority spin to the bottom of the conduction bands at the zone-boundary point k = (0.5, 0, 0.5) in the other. The least direct gap within one spin is 1.32 eV, at Γ. Here k is in the reciprocal axes of the conventional cell."], "on_the_method": {"caveats": ["The rougher runs and the final ones disagree by far more than their k-points explain, so they probably reached different fillings of the orbitals. So the differences from parallel spins in the list aren't couplings of the spins and aren't counted as such, and the order is in doubt."]}}, "run_times": {"this_calculation": ["The learned potential PET-OMat, first guess at the structure, which DFT may not use (21 atoms): 13 s on 4 vCPUs (AMD EPYC).", "VASP, PBE single point, 20 runs (spin-polarised): from 1.8 min (21 atoms, 12 k-points, light settings) to 2.1 h (42 atoms, 36 k-points) on 32 vCPUs, summing to 7.0 h.", "The learned potential PET-OMat, finite-difference Hessian to precondition DFT's relaxation, 2 runs: 15 s (21 atoms) and 15 s (42 atoms) on 4 vCPUs (Intel Xeon).", "VASP, PBE relaxation, 2 runs (spin-polarised): 7.3 min (21 atoms, 18 k-points, 3 steps) and 24 min (42 atoms, 8 k-points, 2 steps) on 32 vCPUs.", "VASP, PBE single point with band energies (21 atoms, 64 k-points, bands at 158 k-points, spin-polarised): 36 min on 32 vCPUs (AMD EPYC).", "Together these used 259 vCPU-hours."]}}